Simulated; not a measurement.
{"formula": "LaCu0.625Ga0.375O3", "space_group": "R-3c", "property": "random alloy", "of": {"alloy": "LaCu1-xGaxO3", "x": 0.375}, "method": {"name": "r²SCAN on a special quasirandom cell of 80 atoms, at 0 K and without the entropy of mixing; the gap is HSE06's without spin–orbit coupling, from that cell's highest filled level to its lowest empty one", "program": "The DFT code, and icet 4.0 for the arrangement", "known_error": "In our tests on nine magnetic oxides of copper, HSE06's gap was always wider than the measured one, by 1.4 eV on average."}, "notes": ["The gap is that of one small arrangement, whose outermost levels may lie on a few atoms, so it can differ in a larger cell.", "Without a U, r²SCAN's gap in a compound with moments on an open d shell can be several times too narrow, or missing.", "HSE06 can hold up the moments of an open d shell, and open a false gap in a compound that is really a metal, or make a real gap far too wide.", "r²SCAN can choose the wrong magnetic order for an end member, or give one to a crystal that really has none.", "The distances are means over each shared site's 6 nearest atoms.", "The formation energy is relative to double hcp La, fcc Cu, α-Ga and O₂ molecules."], "values": {"band_gap_eV": 1.82, "mixing_energy_meV_per_atom": 15.4, "interaction_parameter_eV_per_shared_site": 0.328, "formation_energy_eV_per_atom": -2.513, "net_spin_moment_μB_per_atom": 0.0, "mean_sizes_of_spin_moments_in_atomic_spheres_μB": {"Cu": 0.81, "O": 0.05}, "density_g_per_cm3": 7.2, "volume_Å3_per_atom": 11.65, "volume_above_vegards_law_percent": 0.5, "mean_nearest_neighbour_distances_Å": {"Cu–O": 1.97, "Ga–O": 1.97}}, "structure": {"cell": {"a": 5.5, "c": 13.347}, "sites": [["La", "6a", 0, 0, 0.25], [{"Cu": 0.625, "Ga": 0.375}, "6b", 0, 0, 0], ["O", "18e", 0.4494, 0, 0.25]], "relaxed_in": "r²SCAN", "starting_structure": "one between the relaxed LaCuO3 and LaGaO3, both begun in the structure of LaCuO3, which is a measured one from the Crystallography Open Database"}, "ground_state": {"method": "r²SCAN", "program": "dft", "energy_above_hull_meV_per_atom": 15}, "notes_on_the_results": {"notes": ["The cell's spins were started in the antiferromagnetic order that was found for LaCuO3. No other start was tried, so a lower state may exist, and a real alloy's spins may be disordered. The mixing energy is taken from each end member's own lowest state, which for LaGaO3 has no moments.", "The structure is the supercell's average, in LaCuO3's symmetry, and the atoms lie up to 0.30 Å from its sites. A learned potential took the relaxation's first steps, and DFT finished it."]}, "run_times": {"this_property": ["r²SCAN single point, 9 runs: from 8 s (10 atoms, 108 k-points, spin-polarised) to 42 s (20 atoms, 108 k-points, spin-polarised, light settings) on 4 vCPUs (AMD EPYC), summing to 2.2 min.", "r²SCAN single point, 3 runs (20 atoms, 108 k-points, spin-polarised, light settings): 10 to 15 s each on 16 vCPUs (AMD EPYC), summing to 36 s.", "r²SCAN relaxation, 4 runs (10 atoms): from 6 s (196 k-points, spin-polarised, 5 steps) to 10 s (7×7×7 k-mesh, spin-polarised, 5 steps) on 16 vCPUs (AMD EPYC), summing to 30 s.", "r²SCAN single point with band energies, 2 runs (10 atoms, 7×7×7 k-mesh, spin-polarised): 7 s (bands at 25 k-points) and 9 s (bands at 177 k-points) on 16 vCPUs (AMD EPYC).", "The learned potential PET-MAD, first guess at the structure, which DFT may not use (10 atoms): 12 s on 4 vCPUs (AMD EPYC).", "r²SCAN single point, 2 runs (10 atoms): 9 s (80 k-points, spin-polarised) and 9 s (7×7×7 k-mesh) on 4 vCPUs (AMD EPYC).", "r²SCAN single point (80 atoms, 48 k-points, spin-polarised): 3.7 min on 16 vCPUs (AMD EPYC).", "r²SCAN relaxation (10 atoms, 80 k-points, 5 steps): 10 s on 4 vCPUs (AMD EPYC).", "r²SCAN relaxation (80 atoms, 3×3×3 k-mesh, spin-polarised, 6 steps): 3.8 min on 16 vCPUs (AMD EPYC).", "r²SCAN single point with band energies, 2 runs (10 atoms, 80 k-points): 7 s (bands at 15 k-points) and 9 s (bands at 61 k-points) on 4 vCPUs (AMD EPYC).", "r²SCAN single point with band energies, 3 runs (80 atoms, 48 k-points, spin-polarised): from 5.0 min (bands at 15 k-points) to 12 min (bands at 119 k-points) on 16 vCPUs (AMD EPYC), summing to 22 min.", "The learned potential PET-OMat, relaxations of the shaken end members, with the choice of their supercell (80 atoms): 47 s on 4 vCPUs (AMD EPYC).", "icet and the learned potential PET-OMat, search for a special quasirandom structure, and its relaxation to start DFT from (80 atoms): 74 s on 4 vCPUs (AMD EPYC).", "HSE06 single point with band energies (80 atoms, 8 k-points, bands at 1 k-point, spin-polarised): 3.2 min on 32 vCPUs (AMD EPYC).", "Together these used 10 vCPU-hours.", "Its runs, timed or not, include those on its pure end members."]}}